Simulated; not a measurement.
{"material": "GaSe-type Ga₂SSe (S–Ga–Ga–Se from the bottom) on HfS₂, parallel", "series": ["One layer on HfS₂, parallel, on a common lattice: the upper layer changes", "GaSe-type Ga₂SSe (S–Ga–Ga–Se from the bottom) on one layer, parallel, on a common lattice: the lower layer changes"], "method": "Plane-wave PAW DFT in VASP, with static nuclei and a dipole correction, for a free-standing stack. It's relaxed in r²SCAN+rVV10 at 480 eV and 12×12 k-points, and again in each of rev-vdW-DF2, optB86b-vdW and LDA, on that method's own lattice. The layers are strained to one lattice, at which their tensions cancel, so there is no moiré. HSE06-D3(BJ) gives single points on the r²SCAN+rVV10 structures, at 350 eV and 9×9 k-points. Levels are generalised Kohn–Sham ones, on the mesh and the lines of symmetry, or for HSE06 on its mesh and at the main method's edges and valleys. Spin–orbit coupling is left out unless it's named, and starts with spin were tried in r²SCAN+rVV10. Each layer's type of structure is assumed, and it may never have been made in that form. The whole upper layer is shifted along the cell's long diagonal, and at each shift only its mean place in the plane is held. Each stacking keeps its symmetry, which in the hollows is threefold. Barriers and stresses are read from a Fourier series through those energies and slopes. Real bilayers switch by moving their walls, so the barrier gives no coercive field. The FFT grids are set by hand, so that compared runs share them, and VASP warns wherever one is under its accurate size.", "definitions": "In the eclipsed stacking the facing anions lie over each other, and the hollow ones are a third and two thirds of the cell's long diagonal from it. A stacking's letters are its planes' sites from the bottom, with capitals for the anions and a space between layers. Two layers are parallel if the sites run the same way from the first plane of each to its second. The binding energy is against the layers alone on the same lattice, per area of one interface, and a spacing is between the facing planes of atoms. The potential's step is the electrostatic potential in the vacuum above less that below, and so is positive where the dipole points up. An electron's vacuum level is that much higher below than above. The polarisation is the dipole per area, which is ε₀ times the step. The moved electrons are those that cross the middle of a gap as the layers are put together.", "known_errors": ["Against measurements, r²SCAN+rVV10's mean absolute error, as a share of their mean, is 16% for the steps of BN's and four dichalcogenides' parallel stacks of 2 to 6 layers (chiefly Wang et al., arXiv:2108.07659, and Cao et al., arXiv:2407.20303; 14 values, mostly too low; 18% in changes between like cases, with 13 of 16 the right way; mark met); 2.8% for a BN bilayer's steps up to 1.7 GPa (arXiv:2609.30491; 5 values, mostly too high; 13% in changes between like cases, with 10 of 10 the right way; mark met); 6% for the splittings at K between the layers of WSe₂ (2 values; 36% in changes between like cases, with 1 of 1 the right way; mark met); 7% for bilayers' shear modes (10 values, mostly too low; 29% in changes between like cases, with 4 of 4 the right way; mark met); 6% for their breathing modes (7 values, mostly too low; 48% in changes between like cases, with 5 of 5 the right way; mark met); 51% for a shear wall's width in WS₂ (Weston et al., arXiv:1911.12664, who don't define it; 1 value, too high; mark missed); 0.3% for hexagonal layers' lattice constants, against their bulk crystals' (11 values, mostly too high; 2.2% in changes between like cases, with 53 of 53 the right way; mark met); 1.6% for the distances between layers' middles, against their bulk crystals' (13 values, mostly too high; 3.4% in changes between like cases, with 67 of 67 the right way; mark met). The marks are our own, and were set beforehand.", "Barriers and binding energies weren't checked against measurements. In an early sample of these bilayers, the bridge's energy differs from the RPA's by 6% (40 cases, and 30% at worst) in r²SCAN+rVV10, and by 77% (40 cases, mostly above, and 124% at worst) in HSE06-D3(BJ). Neither the RPA nor HSE06-D3(BJ) has its own spacings, on which that energy depends steeply.", "The LDA has no long-range dispersion. Its binding energies in an early sample of bilayers differ from r²SCAN+rVV10's by 34% (144 cases, mostly below, and 50% at worst).", "In an early sample, Quantum ESPRESSO differs from VASP by 7% (47 cases, mostly below, and at worst −9.9 against +1.9 mV) in the step, and 11% (56 cases, mostly below, and 18% at worst) in the bridge's energy. Each such percentage is the sum of the differences' sizes over the sum of the values'. A later case can differ by more than the sample's worst.", "A Janus layer's own step differs between the codes through Quantum ESPRESSO's potentials, which were made for PBE. In one MoSSe layer its step is 11% under VASP's with PseudoDojo's and 5% over with SG15's, while harder potentials move VASP's by under 2%.", "Band edges and gaps weren't checked against measurements. These methods' gaps, HSE06's included, are usually under a free layer's quasiparticle gap."], "layers_from_the_bottom": [{"layer": "HfS₂", "structure": "octahedral (T)", "r²SCAN+rVV10": {"own_lattice_constant_A": 3.627, "strain_percent": 0.52, "size_of_its_own_step_V": 0.0}}, {"layer": "GaSe-type Ga₂SSe (S–Ga–Ga–Se from the bottom)", "structure": "of GaSe's type", "r²SCAN+rVV10": {"own_lattice_constant_A": 3.664, "strain_percent": -0.5, "size_of_its_own_step_V": 0.215}}], "symmetry": "The two hollow stackings aren't related by symmetry, so they can differ in energy, and their dipoles needn't be opposite.", "lattice_constant_A": {"r²SCAN+rVV10": 3.646, "rev-vdW-DF2": 3.654, "optB86b-vdW": 3.648, "LDA": 3.593}, "binding_energy_in_the_lower_hollow_meV_per_A2": {"r²SCAN+rVV10": 16.14, "LDA": 10.66}, "stackings": {"first hollow": {"sites": "AbC AbbA", "spacing_A": {"r²SCAN+rVV10": 3.075, "rev-vdW-DF2": 3.001, "optB86b-vdW": 3.004, "LDA": 2.846}, "potential's_step_mV": {"r²SCAN+rVV10": 225.9, "rev-vdW-DF2": 255.9, "optB86b-vdW": 258.3, "LDA": 237.9, "HSE06-D3(BJ)": 199.9}, "upward_force_left_on_the_upper_layer_eV_per_A_per_cell": {"HSE06-D3(BJ)": -0.08}, "electrons_moved_up_1e12_per_cm2": {"r²SCAN+rVV10": [-0.19]}, "shear_mode_of_rigid_layers_per_cm": {"r²SCAN+rVV10": 15.9, "rev-vdW-DF2": 16.4, "optB86b-vdW": 16.4, "LDA": 18.2}, "breathing_mode_of_rigid_layers_per_cm": {"r²SCAN+rVV10": 29.0, "rev-vdW-DF2": 29.5, "optB86b-vdW": 29.5, "LDA": 31.3}, "gap_eV": {"r²SCAN+rVV10": 1.193, "rev-vdW-DF2": 0.944, "rev-vdW-DF2 with spin–orbit coupling": 0.879, "optB86b-vdW": 0.953, "LDA": 0.755, "HSE06": 1.649}, "valence_and_conduction_edges_against_the_vacuum_above_eV": {"r²SCAN+rVV10": [-6.073, -4.879], "rev-vdW-DF2": [-6.004, -5.06], "rev-vdW-DF2 with spin–orbit coupling": [-5.94, -5.061], "optB86b-vdW": [-5.975, -5.021], "LDA": [-5.953, -5.198], "HSE06": [-6.368, -4.719]}, "their_places": {"r²SCAN+rVV10": ["0.17 of the way from Γ to K, with 13% and 87% on the layers from the bottom", "M, with 99% and 1% on the layers from the bottom"], "rev-vdW-DF2 with spin–orbit coupling": ["Γ, with 0% and 100% on the layers from the bottom", "M, with 99% and 1% on the layers from the bottom"], "HSE06": ["0.17 of the way from Γ to K, with 12% and 88% on the layers from the bottom", "M, with 99% and 1% on the layers from the bottom"]}}, "second hollow": {"sites": "AbC BccB", "energy_over_the_first_hollow_meV_per_cell": {"r²SCAN+rVV10": 10.13, "optB86b-vdW": 14.69, "LDA": 19.99, "HSE06-D3(BJ)": 17.2}, "spacing_A": {"r²SCAN+rVV10": 3.171, "rev-vdW-DF2": 3.119, "optB86b-vdW": 3.121, "LDA": 3.006}, "potential's_step_mV": {"r²SCAN+rVV10": 218.4, "rev-vdW-DF2": 255.1, "optB86b-vdW": 255.2, "LDA": 232.6, "HSE06-D3(BJ)": 198.2}, "upward_force_left_on_the_upper_layer_eV_per_A_per_cell": {"HSE06-D3(BJ)": -0.08}, "electrons_moved_up_1e12_per_cm2": {"r²SCAN+rVV10": [-0.23]}, "shear_mode_of_rigid_layers_per_cm": {"r²SCAN+rVV10": 12.6, "rev-vdW-DF2": 12.0, "optB86b-vdW": 12.1, "LDA": 11.7}, "breathing_mode_of_rigid_layers_per_cm": {"r²SCAN+rVV10": 28.9, "rev-vdW-DF2": 29.1, "optB86b-vdW": 29.1, "LDA": 29.4}, "gap_eV": {"r²SCAN+rVV10": 1.221, "rev-vdW-DF2": 0.988, "rev-vdW-DF2 with spin–orbit coupling": 0.895, "optB86b-vdW": 0.994, "LDA": 0.826, "HSE06": 1.682}, "valence_and_conduction_edges_against_the_vacuum_above_eV": {"r²SCAN+rVV10": [-6.095, -4.874], "rev-vdW-DF2": [-6.031, -5.043], "rev-vdW-DF2 with spin–orbit coupling": [-5.94, -5.045], "optB86b-vdW": [-6.003, -5.008], "LDA": [-6.002, -5.176], "HSE06": [-6.39, -4.708]}, "their_places": {"r²SCAN+rVV10": ["0.17 of the way from Γ to K, with 11% and 89% on the layers from the bottom", "M, with 99% and 1% on the layers from the bottom"], "rev-vdW-DF2 with spin–orbit coupling": ["Γ, with 0% and 100% on the layers from the bottom", "M, with 99% and 1% on the layers from the bottom"], "HSE06": ["0.17 of the way from Γ to K, with 10% and 90% on the layers from the bottom", "M, with 100% and 0% on the layers from the bottom"]}}, "bridge": {"sites": "midway between the hollows", "energy_over_the_first_hollow_meV_per_cell": {"r²SCAN+rVV10": 18.69, "LDA": 24.24, "HSE06-D3(BJ)": 28.46}, "spacing_A": {"r²SCAN+rVV10": 3.227, "LDA": 3.04}, "potential's_step_mV": {"r²SCAN+rVV10": 241.2, "LDA": 265.1, "HSE06-D3(BJ)": 216.2}, "upward_force_left_on_the_upper_layer_eV_per_A_per_cell": {"HSE06-D3(BJ)": -0.079}}, "eclipsed": {"sites": "AbC CaaC", "energy_over_the_first_hollow_meV_per_cell": {"r²SCAN+rVV10": 70.73, "optB86b-vdW": 73.6, "LDA": 65.54, "HSE06-D3(BJ)": 105.81}, "spacing_A": {"r²SCAN+rVV10": 3.707, "rev-vdW-DF2": 3.609, "optB86b-vdW": 3.606, "LDA": 3.536}, "potential's_step_mV": {"r²SCAN+rVV10": 302.4, "rev-vdW-DF2": 357.4, "optB86b-vdW": 357.3, "LDA": 361.0, "HSE06-D3(BJ)": 272.8}, "upward_force_left_on_the_upper_layer_eV_per_A_per_cell": {"HSE06-D3(BJ)": -0.074}}}, "sliding_between_the_hollows": {"change_in_the_step_from_the_first_to_the_second_mV": {"r²SCAN+rVV10": -7.5, "rev-vdW-DF2": -0.8, "optB86b-vdW": -3.2, "LDA": -5.3, "HSE06-D3(BJ)": -1.7}, "half_the_change_in_polarisation_pC_per_m": {"r²SCAN+rVV10": 0.033, "rev-vdW-DF2": 0.004, "optB86b-vdW": 0.014, "LDA": 0.023, "HSE06-D3(BJ)": 0.008}, "methods_agree_on_that_change's_sign": "too small to tell in some", "methods_agree_on_the_lower_hollow": "yes", "barrier_from_the_lower_hollow_meV_per_cell": {"r²SCAN+rVV10": 18.91, "LDA": 25.5}, "barrier_from_the_lower_hollow_meV_per_A2": {"r²SCAN+rVV10": 1.642, "LDA": 2.281}, "barrier_from_the_higher_hollow_meV_per_cell": {"r²SCAN+rVV10": 8.78, "LDA": 5.51}, "largest_shear_stress_out_of_the_lower_hollow_MPa": {"r²SCAN+rVV10": 372.0, "optB86b-vdW": 406.0, "LDA": 483.0}}, "r²SCAN+rVV10_along_the_long_diagonal": {"shift_from_the_eclipsed_stacking_A": [0.0, 1.052, 2.105, 2.631, 3.157, 3.684, 4.21, 5.262], "energy_meV_per_cell": [70.73, 45.12, 0.0, 9.76, 18.69, 15.8, 10.13, 46.19], "spacing_A": [3.707, 3.443, 3.075, 3.151, 3.227, 3.209, 3.171, 3.459], "potential's_step_mV": [302.4, 282.9, 225.9, 237.6, 241.2, 228.8, 218.4, 276.3]}, "r²SCAN+rVV10_structure_in_the_first_hollow": {"cell_A": [[3.1575, -1.823, 0.0], [3.1575, 1.823, 0.0], [0.0, 0.0, 25.0]], "fractional_positions": {"S": "0.0000 0.0000 0.2870; 0.6667 0.6667 0.4014; 0.0000 0.0000 0.5244", "Hf": "0.3333 0.3333 0.3442", "Ga": "0.3333 0.3333 0.5661; 0.3333 0.3333 0.6634", "Se": "0.0000 0.0000 0.7118"}}, "run_times": ["r²SCAN+rVV10 relaxation in VASP, 8 runs (3 to 4 atoms): 53 to 804 s each on 8 vCPUs (AMD EPYC, Intel Xeon).", "r²SCAN+rVV10 relaxation in VASP, 12 runs (3 to 7 atoms): 103 to 1,938 s each on 16 vCPUs (AMD EPYC, Intel Xeon).", "r²SCAN+rVV10 single point and bands in VASP, 2 runs (7 atoms): 255 to 801 s each on 32 vCPUs (AMD EPYC).", "r²SCAN+rVV10 single points in VASP, 2 runs (7 atoms): 1,012 to 1,128 s each on 16 vCPUs (AMD EPYC, Intel Xeon).", "rev-vdW-DF2 relaxation in VASP, 13 runs (3 to 7 atoms): 38 to 658 s each on 8 vCPUs (AMD EPYC, Intel Xeon).", "rev-vdW-DF2 relaxation in VASP, 5 runs (7 atoms): 376 to 447 s each on 16 vCPUs (AMD EPYC, Intel Xeon).", "rev-vdW-DF2 single point and bands in VASP, 2 runs (7 atoms): 190 to 196 s each on 16 vCPUs (AMD EPYC).", "rev-vdW-DF2 single point and bands with spin–orbit coupling in VASP, 2 runs (7 atoms): 463 to 630 s each on 32 vCPUs (AMD EPYC).", "rev-vdW-DF2 single points in VASP, 2 runs (7 atoms): 611 to 789 s each on 8 vCPUs (AMD EPYC).", "optB86b-vdW relaxation in VASP, 13 runs (3 to 7 atoms): 37 to 426 s each on 8 vCPUs (AMD EPYC, Intel Xeon).", "optB86b-vdW relaxation in VASP, 5 runs (7 atoms): 308 to 576 s each on 16 vCPUs (AMD EPYC).", "optB86b-vdW single point and bands in VASP, 2 runs (7 atoms): 180 to 193 s each on 16 vCPUs (AMD EPYC).", "optB86b-vdW single points in VASP, 2 runs (7 atoms): 723 to 786 s each on 8 vCPUs (AMD EPYC, Intel Xeon).", "LDA relaxation in VASP, 13 runs (3 to 7 atoms): 29 to 667 s each on 8 vCPUs (AMD EPYC, Intel Xeon).", "LDA relaxation in VASP, 5 runs (7 atoms): 349 to 671 s each on 16 vCPUs (AMD EPYC, Intel Xeon).", "LDA single point and bands in VASP, 2 runs (7 atoms): 232 to 236 s each on 16 vCPUs (AMD EPYC).", "LDA single points in VASP, 2 runs (7 atoms): 479 to 611 s each on 8 vCPUs (AMD EPYC).", "HSE06-D3(BJ) single point in VASP, 4 runs (7 atoms): 903 to 3,310 s each on 32 vCPUs (AMD EPYC).", "r²SCAN+rVV10 single points with spin in VASP, 2 runs (7 atoms): 392 to 499 s each on 16 vCPUs (AMD EPYC).", "r²SCAN+rVV10 single points of the layers, together and alone, in VASP, 2 runs (7 atoms): 246 to 358 s each on 16 vCPUs (AMD EPYC).", "r²SCAN+rVV10 relaxation in VASP (7 atoms): 625 s on 32 vCPUs (AMD EPYC)."]}